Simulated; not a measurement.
{"reaction": "MgI → Mg + I", "what": "Loss of I from magnesium monoiodide as a radical, in the gas", "about": "Each species is calculated as one uncharged molecule in vacuum, in its lowest form found, whatever its form in a real solid, liquid or vapour. Molecules are chosen to fill series, and some have never been made.", "series": ["Loss of I from MI as a radical, in the gas", "Loss of X from MgX as a radical, in the gas"], "method": {"program": "The DFT code, in Gaussian basis sets, with all electrons and scalar relativity (X2C).", "structures": "Shapes, conformers and spins were searched with the learned potential OrbMol-v2. The lowest few of each spin were then relaxed in PBE0-D3(BJ), which also gave the harmonic vibrations. That used x2c-TZVPPall on C and H, and the energies' basis on other atoms.", "energies": "Single points on those structures, each with a search for lower electronic states, in x2c-TZVPPall (quadruple zeta from K on) with added diffuse functions, and with no counterpoise correction. Open shells are unrestricted, and so is a singlet where that lowers it. Each species has the spin that is lowest in ωB97M-V, which is the main method. ωB97M(2) is a double hybrid.", "CCSD(T)": "On restricted Hartree–Fock orbitals, in x2c-TZVPPall, plus MP2's change on going to x2c-QZVPPall with added diffuse functions. Hf to Hg instead have cc-pwCVTZ-PP and cc-pwCVQZ-PP, with core potentials. The valence is correlated, with any shells just under it, and the rest is frozen. It isn't extrapolated to a complete basis.", "thermal_terms": "An ideal gas at 1 bar, of rigid rotors with PBE0-D3(BJ)'s unscaled harmonic vibrations. The entropy of modes under about 100 cm⁻¹ is damped by Grimme's formula. Only one conformer counts, so entropies and free energies of floppy molecules are rough. All the methods share these terms, and the spin–orbit shift.", "charges_and_bond_orders": "Intrinsic charges and spin populations come from the DFT code's own form of intrinsic atomic orbitals, and bond orders are Wiberg–Mayer indices in similar orbitals.", "spin_orbit_coupling": "Its shift is that of self-consistent two-component PBE0, in a triple-zeta basis with spin–orbit core potentials on heavy atoms. A light degenerate radical has its first-order lowering instead, and a free F, Cl or Br atom has its hydride's shift plus that lowering (an atom's from the DFT code's built-in PBE atom)."}, "check_against_measurements": "This reaction counts as unchecked, as the check had too few cases like it. On 36 measured main-group bond enthalpies (nearly all to H, halogens or alkyls, and none of them to Ga or In), ωB97M-V is off by a mean of 10 kJ/mol (3.1%), and passes the marks that were set beforehand.", "check_of_the_search": "Of 139 random reactions that were searched again, with 2.5 times the effort and other random starts, 0 of 263 species and 2 of 32 saddles came out over 4 kJ/mol lower. The largest fall in a barrier was 41 kJ/mol (13%). The reaction enthalpies moved by a mean of 0.1 kJ/mol (0.04%). That leaves out 1 whose repeat hadn't ended.", "products_less_reactants": {"enthalpy_at_298_K_kJ_per_mol": {"ωB97M-V": 161.5, "PBE0-D3(BJ)": 198.7, "r²SCAN-D4": 214.5, "ωB97M(2)": 184.8, "CCSD(T)": 177.9}, "agreement": "The 5 values agree on its sign. They span 53 kJ/mol, or 33% of ωB97M-V's.", "its_parts_kJ_per_mol": {"ωB97M-V electronic energy": 192.3, "spin–orbit shift": -31.6, "PBE0-D3(BJ) zero-point energy": -1.8, "heating to 298 K": 2.6}, "PBE0-D3(BJ)_entropy_at_298_K_J_per_mol_K": 76, "ωB97M-V_Gibbs_energy_at_1_bar_kJ_per_mol": {"298 K": 139, "500 K": 123, "700 K": 107}, "D3(BJ)_dispersion's_part_of_PBE0's_value_kJ_per_mol": 4.8}, "the_broken_bond_in_PBE0-D3(BJ)": {"ligand": "I", "distances_Å": {"Mg–I": 2.589}, "bond_order": 0.46, "relaxed_force_constant_N_per_m": 114, "ligand's_intrinsic_charge_e": -0.81, "ligand's_Bader_charge_e": -0.82, "electronic_energy_to_part_the_unrelaxed_fragments_kJ_per_mol": 228, "their_relaxation_afterwards_kJ_per_mol": {"the rest": 0, "the ligand": 0}}, "ceilings_on_the_rate": {"method": "A rough ceiling, as no path was searched: the equilibrium constant, times the rate at which the two products would rejoin if every collision of hard spheres 5 Å across did so, and at most kT/h. A barrier to rejoining, a change of spin or the need to line up makes the real rate lower, perhaps by powers of ten. It's the forward rate alone, in the high-pressure limit, so a small molecule at a reactor's pressure can be far slower, and a surface far faster. The rates aren't checked against measurements, and an error of 10 kJ/mol changes one 8-fold at 300 °C. The methods share their entropies, whose error can be tenfold too, and isn't in the spread.", "200 °C": {"log10_of_the_rate_per_s": {"ωB97M-V": -3.9, "PBE0-D3(BJ)": -8.0, "r²SCAN-D4": -9.7, "ωB97M(2)": -6.5, "CCSD(T)": -5.7}, "spread_across_methods_in_powers_of_ten": 5.9, "in_ωB97M-V": {"set_by": "the products' parting", "ΔH_kJ_per_mol": 162, "log10_of_the_prefactor_of_exp(−ΔH/RT)_per_s": 14.0}}, "300 °C": {"log10_of_the_rate_per_s": {"ωB97M-V": -0.8, "PBE0-D3(BJ)": -4.2, "r²SCAN-D4": -5.6, "ωB97M(2)": -2.9, "CCSD(T)": -2.3}, "spread_across_methods_in_powers_of_ten": 4.8, "in_ωB97M-V": {"set_by": "the products' parting", "ΔH_kJ_per_mol": 163, "log10_of_the_prefactor_of_exp(−ΔH/RT)_per_s": 14.0}}, "400 °C": {"log10_of_the_rate_per_s": {"ωB97M-V": 1.4, "PBE0-D3(BJ)": -1.5, "r²SCAN-D4": -2.7, "ωB97M(2)": -0.4, "CCSD(T)": 0.1}, "spread_across_methods_in_powers_of_ten": 4.1, "in_ωB97M-V": {"set_by": "the products' parting", "ΔH_kJ_per_mol": 163, "log10_of_the_prefactor_of_exp(−ΔH/RT)_per_s": 14.0}}}, "species": [{"species": "MgI", "name": "magnesium monoiodide", "formula": "IMg", "spin": "doublet", "⟨S²⟩_in_ωB97M-V": 0.752, "starts_relaxed": {"by the learned potential": 8, "by DFT, until clearly higher": 1}, "in_PBE0-D3(BJ)": {"bonds_to_the_centre": [{"ligand": "I", "count": 1, "distances_Å": {"Mg–I": 2.589}, "bond_order": 0.46, "relaxed_force_constant_N_per_m": 114, "ligand's_intrinsic_charge_e": -0.81}], "centre's_charge_e": {"intrinsic": 0.81, "Bader": 0.82}, "centre's_intrinsic_spin_population": 0.81, "dipole_moment_D": 3.28, "highest_filled_level_eV": -5.68, "orbital_gap_eV": 2.75, "zero_point_energy_kJ_per_mol": 1.8, "entropy_at_298_K_J_per_mol_K": 253, "strongest_harmonic_infrared_bands_[cm⁻¹,km/mol]": [[308, 48]], "atoms_Å": "Mg 0.000 0.000 0.000; I 0.065 0.919 2.420"}}, {"species": "Mg", "name": "magnesium atom", "formula": "Mg", "spin": "singlet", "spins_tried": ["singlet", "triplet"], "in_PBE0-D3(BJ)": {"dipole_moment_D": 0.0, "highest_filled_level_eV": -5.42, "orbital_gap_eV": 4.61, "zero_point_energy_kJ_per_mol": 0.0, "entropy_at_298_K_J_per_mol_K": 149, "atoms_Å": "Mg 0.000 0.000 0.000"}}, {"species": "I", "name": "iodine atom", "formula": "I", "smiles": "[I]", "spin": "doublet", "⟨S²⟩_in_ωB97M-V": 0.753}], "run_times": ["search over shapes, conformers and spins, with the learned potential OrbMol-v2 (2 atoms): 9 s on 4 vCPUs (AMD EPYC).", "PBE0-D3(BJ) relaxations and vibrations, in the DFT code, 3 runs (1 to 2 atoms): 5 to 20 s each on 4 vCPUs (AMD EPYC).", "single points in four functionals, with PBE0's charges and bond orders, in the DFT code, 3 runs (1 to 2 atoms): 7 to 30 s each on 4 vCPUs (AMD EPYC).", "PBE0 single points without and with spin–orbit coupling, in the DFT code, 3 runs (1 to 2 atoms): 4 to 13 s each on 4 vCPUs (AMD EPYC).", "CCSD(T) in a triple-zeta basis, and MP2 in a quadruple-zeta one, in the DFT code, 3 runs (1 to 2 atoms): 4 to 13 s each on 4 vCPUs (AMD EPYC).", "PBE0-D3(BJ) single points of the two unrelaxed fragments, in the DFT code (1 atoms): 7 s on 4 vCPUs (AMD EPYC)."]}